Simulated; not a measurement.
{"series": "Core levels after adsorption of SiH2(NEt2)2 on bare oxides", "what_changes": "the oxide", "about": "These values are gathered from the members' own records, and the series may have further members that aren't given here. A pair of members is compared in the methods that have both. The methods disagree on it if two put it in opposite orders, each by more than any stated margin, and it's otherwise too close to tell if one is within that margin. Signs are counted likewise. A percentage is null where the mean size is within the margin. Agreement between methods doesn't show that they're right.", "quantities": [{"quantity": "Si 2p3/2 binding energy from the clean face's vacuum level, in eV", "methods_and_checks": ["Plane-wave PAW DFT in VASP 6.6.1, as the difference of total energies with and without a core hole, corrected on a surface for the hole's periodic images. Each functional takes the same structure, which r²SCAN+rVV10 in our DFT code relaxed, mostly from a learned potential's proposal. Each element's binding energies are tied to one measured line, so the functionals' agreement on their size shows little, and it's their changes between members that test them. The runs have a frozen core, and on our test molecules r²SCAN's 2p shifts of Al, Si, P and S were on average 6 to 7% larger than all-electron PySCF's, by up to 0.6 eV, and some metals' were off by as large a share or more. A small shift whose initial- and final-state parts nearly cancel can be off by a larger one. A member with unlike atoms of an element gives the sort that its note names. Unless the quantity names an element, that atom can be of another element from one member to the next, as the one that binds comes first. Outside metals each face has its own zero, its vacuum level, so a change of binding energy between faces includes that of their potentials, and spectra wouldn't show it as it stands. Members can differ in their site and coverage, and their own records have the known errors."], "members": [{"member": "bare MgO(100)", "note": "2p3/2 of Si in SiH2(NEt2)2, bonded to 2 H and 2 N, and to O of the surface; its sort is unchecked against measurements", "r²SCAN": 105.31, "HSE06": 105.34, "PBEsol": 105.21}, {"member": "bare α-Al₂O₃(0001)", "note": "2p3/2 of Si in SiH2(NEt2)2, bonded to 2 H and 2 N, and to O of the surface; its own record has a doubt; its sort is unchecked against measurements", "r²SCAN": 106.48, "HSE06": 106.56, "PBEsol": 106.38}, {"member": "bare monoclinic ZrO₂(-111)", "note": "2p3/2 of Si in SiH2(NEt2)2, bonded to 2 H and 2 N, and to O of the surface; its sort is unchecked against measurements", "r²SCAN": 106.03, "HSE06": 106.15, "PBEsol": 105.92}], "agreement": {"margin": 0.1, "all methods": {"on_each_member's_sign": {"agree": 3, "disagree": 0}, "on_each_pair's_order": {"agree": 3, "disagree": 0}}, "HSE06 against r²SCAN": {"on_each_member's_sign": {"agree": 3, "disagree": 0}, "on_each_pair's_order": {"agree": 3, "disagree": 0}, "mean_difference": 0.0767, "mean_absolute_difference_as_percent_of_the_mean_size": 0.1, "mean_absolute_difference_in_changes_between_members_as_percent_of_their_mean_size": 7.7}, "PBEsol against r²SCAN": {"on_each_member's_sign": {"agree": 3, "disagree": 0}, "on_each_pair's_order": {"agree": 3, "disagree": 0}, "mean_difference": -0.103, "mean_absolute_difference_as_percent_of_the_mean_size": 0.1, "mean_absolute_difference_in_changes_between_members_as_percent_of_their_mean_size": 0.9}}}, {"quantity": "shift from free SiH2(NEt2)2's Si bonded to 2 H and 2 N, in eV", "methods_and_checks": ["Plane-wave PAW DFT in VASP 6.6.1, as the difference of total energies with and without a core hole, corrected on a surface for the hole's periodic images. Each functional takes the same structure, which r²SCAN+rVV10 in our DFT code relaxed, mostly from a learned potential's proposal. Each element's binding energies are tied to one measured line, so the functionals' agreement on their size shows little, and it's their changes between members that test them. The runs have a frozen core, and on our test molecules r²SCAN's 2p shifts of Al, Si, P and S were on average 6 to 7% larger than all-electron PySCF's, by up to 0.6 eV, and some metals' were off by as large a share or more. A small shift whose initial- and final-state parts nearly cancel can be off by a larger one. A member with unlike atoms of an element gives the sort that its note names. Unless the quantity names an element, that atom can be of another element from one member to the next, as the one that binds comes first. Outside metals each face has its own zero, its vacuum level, so a change of binding energy between faces includes that of their potentials, and spectra wouldn't show it as it stands. Members can differ in their site and coverage, and their own records have the known errors."], "members": [{"member": "bare MgO(100)", "note": "2p3/2 of Si in SiH2(NEt2)2, bonded to 2 H and 2 N, and to O of the surface; counted from free SiH2(NEt2)2's Si bonded to 2 H and 2 N; its sort is unchecked against measurements", "r²SCAN": -0.81, "HSE06": -0.82, "PBEsol": -0.85}, {"member": "bare α-Al₂O₃(0001)", "note": "2p3/2 of Si in SiH2(NEt2)2, bonded to 2 H and 2 N, and to O of the surface; counted from free SiH2(NEt2)2's Si bonded to 2 H and 2 N; its own record has a doubt; its sort is unchecked against measurements", "r²SCAN": 0.36, "HSE06": 0.4, "PBEsol": 0.32}, {"member": "bare monoclinic ZrO₂(-111)", "note": "2p3/2 of Si in SiH2(NEt2)2, bonded to 2 H and 2 N, and to O of the surface; counted from free SiH2(NEt2)2's Si bonded to 2 H and 2 N; its sort is unchecked against measurements", "r²SCAN": -0.09, "HSE06": -0.01, "PBEsol": -0.14}], "agreement": {"margin": 0.1, "all methods": {"on_each_member's_sign": {"agree": 2, "disagree": 0, "too_close_to_tell": 1}, "on_each_pair's_order": {"agree": 3, "disagree": 0}}, "HSE06 against r²SCAN": {"on_each_member's_sign": {"agree": 2, "disagree": 0, "too_close_to_tell": 1}, "on_each_pair's_order": {"agree": 3, "disagree": 0}, "mean_difference": 0.0367, "mean_absolute_difference_as_percent_of_the_mean_size": 10.3, "mean_absolute_difference_in_changes_between_members_as_percent_of_their_mean_size": 7.7}, "PBEsol against r²SCAN": {"on_each_member's_sign": {"agree": 2, "disagree": 0, "too_close_to_tell": 1}, "on_each_pair's_order": {"agree": 3, "disagree": 0}, "mean_difference": -0.0433, "mean_absolute_difference_as_percent_of_the_mean_size": 10.3, "mean_absolute_difference_in_changes_between_members_as_percent_of_their_mean_size": 0.9}}}, {"quantity": "N 1s binding energy from the clean face's vacuum level, in eV", "methods_and_checks": ["Plane-wave PAW DFT in VASP 6.6.1, as the difference of total energies with and without a core hole, corrected on a surface for the hole's periodic images. Each functional takes the same structure, which r²SCAN+rVV10 in our DFT code relaxed, mostly from a learned potential's proposal. Each element's binding energies are tied to one measured line, so the functionals' agreement on their size shows little, and it's their changes between members that test them. The runs have a frozen core, and on our test molecules r²SCAN's 2p shifts of Al, Si, P and S were on average 6 to 7% larger than all-electron PySCF's, by up to 0.6 eV, and some metals' were off by as large a share or more. A small shift whose initial- and final-state parts nearly cancel can be off by a larger one. A member with unlike atoms of an element gives the sort that its note names. Unless the quantity names an element, that atom can be of another element from one member to the next, as the one that binds comes first. Outside metals each face has its own zero, its vacuum level, so a change of binding energy between faces includes that of their potentials, and spectra wouldn't show it as it stands. Members can differ in their site and coverage, and their own records have the known errors."], "members": [{"member": "bare MgO(100)", "note": "1s of N in SiH2(NEt2)2, bonded to 2 C and Si, and to Mg of the surface; its sort is unchecked against measurements", "r²SCAN": 402.68, "HSE06": 402.69, "PBEsol": 402.85}, {"member": "bare α-Al₂O₃(0001)", "note": "1s of N in SiH2(NEt2)2, bonded to 2 C and Si, and to Al of the surface; its own record has a doubt; its sort is unchecked against measurements", "r²SCAN": 403.42, "HSE06": 403.48, "PBEsol": 403.58}, {"member": "bare monoclinic ZrO₂(-111)", "note": "1s of N in SiH2(NEt2)2, bonded to 2 C and Si, and to Zr of the surface; its sort is unchecked against measurements", "r²SCAN": 403.56, "HSE06": 403.68, "PBEsol": 403.71}], "agreement": {"margin": 0.1, "all methods": {"on_each_member's_sign": {"agree": 3, "disagree": 0}, "on_each_pair's_order": {"agree": 3, "disagree": 0}}, "HSE06 against r²SCAN": {"on_each_member's_sign": {"agree": 3, "disagree": 0}, "on_each_pair's_order": {"agree": 3, "disagree": 0}, "mean_difference": 0.0633, "mean_absolute_difference_as_percent_of_the_mean_size": 0.0, "mean_absolute_difference_in_changes_between_members_as_percent_of_their_mean_size": 12.5}, "PBEsol against r²SCAN": {"on_each_member's_sign": {"agree": 3, "disagree": 0}, "on_each_pair's_order": {"agree": 3, "disagree": 0}, "mean_difference": 0.16, "mean_absolute_difference_as_percent_of_the_mean_size": 0.0, "mean_absolute_difference_in_changes_between_members_as_percent_of_their_mean_size": 2.3}}}, {"quantity": "shift from free SiH2(NEt2)2's N bonded to 2 C and Si, in eV", "methods_and_checks": ["Plane-wave PAW DFT in VASP 6.6.1, as the difference of total energies with and without a core hole, corrected on a surface for the hole's periodic images. Each functional takes the same structure, which r²SCAN+rVV10 in our DFT code relaxed, mostly from a learned potential's proposal. Each element's binding energies are tied to one measured line, so the functionals' agreement on their size shows little, and it's their changes between members that test them. The runs have a frozen core, and on our test molecules r²SCAN's 2p shifts of Al, Si, P and S were on average 6 to 7% larger than all-electron PySCF's, by up to 0.6 eV, and some metals' were off by as large a share or more. A small shift whose initial- and final-state parts nearly cancel can be off by a larger one. A member with unlike atoms of an element gives the sort that its note names. Unless the quantity names an element, that atom can be of another element from one member to the next, as the one that binds comes first. Outside metals each face has its own zero, its vacuum level, so a change of binding energy between faces includes that of their potentials, and spectra wouldn't show it as it stands. Members can differ in their site and coverage, and their own records have the known errors."], "members": [{"member": "bare MgO(100)", "note": "1s of N in SiH2(NEt2)2, bonded to 2 C and Si, and to Mg of the surface; counted from free SiH2(NEt2)2's N bonded to 2 C and Si; its sort is unchecked against measurements", "r²SCAN": -0.85, "HSE06": -0.88, "PBEsol": -0.86}, {"member": "bare α-Al₂O₃(0001)", "note": "1s of N in SiH2(NEt2)2, bonded to 2 C and Si, and to Al of the surface; counted from free SiH2(NEt2)2's N bonded to 2 C and Si; its own record has a doubt; its sort is unchecked against measurements", "r²SCAN": -0.12, "HSE06": -0.09, "PBEsol": -0.12}, {"member": "bare monoclinic ZrO₂(-111)", "note": "1s of N in SiH2(NEt2)2, bonded to 2 C and Si, and to Zr of the surface; counted from free SiH2(NEt2)2's N bonded to 2 C and Si; its sort is unchecked against measurements", "r²SCAN": 0.01, "HSE06": 0.09, "PBEsol": -0.01}], "agreement": {"margin": 0.1, "all methods": {"on_each_member's_sign": {"agree": 1, "disagree": 0, "too_close_to_tell": 2}, "on_each_pair's_order": {"agree": 3, "disagree": 0}}, "HSE06 against r²SCAN": {"on_each_member's_sign": {"agree": 1, "disagree": 0, "too_close_to_tell": 2}, "on_each_pair's_order": {"agree": 3, "disagree": 0}, "mean_difference": 0.0267, "mean_absolute_difference_as_percent_of_the_mean_size": 14.3, "mean_absolute_difference_in_changes_between_members_as_percent_of_their_mean_size": 12.8}, "PBEsol against r²SCAN": {"on_each_member's_sign": {"agree": 2, "disagree": 0, "too_close_to_tell": 1}, "on_each_pair's_order": {"agree": 3, "disagree": 0}, "mean_difference": -0.01, "mean_absolute_difference_as_percent_of_the_mean_size": 3.1, "mean_absolute_difference_in_changes_between_members_as_percent_of_their_mean_size": 2.3}}}, {"quantity": "C 1s binding energy from the clean face's vacuum level, in eV", "methods_and_checks": ["Plane-wave PAW DFT in VASP 6.6.1, as the difference of total energies with and without a core hole, corrected on a surface for the hole's periodic images. Each functional takes the same structure, which r²SCAN+rVV10 in our DFT code relaxed, mostly from a learned potential's proposal. Each element's binding energies are tied to one measured line, so the functionals' agreement on their size shows little, and it's their changes between members that test them. The runs have a frozen core, and on our test molecules r²SCAN's 2p shifts of Al, Si, P and S were on average 6 to 7% larger than all-electron PySCF's, by up to 0.6 eV, and some metals' were off by as large a share or more. A small shift whose initial- and final-state parts nearly cancel can be off by a larger one. A member with unlike atoms of an element gives the sort that its note names. Unless the quantity names an element, that atom can be of another element from one member to the next, as the one that binds comes first. Outside metals each face has its own zero, its vacuum level, so a change of binding energy between faces includes that of their potentials, and spectra wouldn't show it as it stands. Members can differ in their site and coverage, and their own records have the known errors."], "members": [{"member": "bare MgO(100)", "note": "1s of C in SiH2(NEt2)2, bonded to 2 H, N and C; its sort is unchecked against measurements", "r²SCAN": 289.94, "HSE06": 289.95, "PBEsol": 289.95}, {"member": "bare α-Al₂O₃(0001)", "note": "1s of C in SiH2(NEt2)2, bonded to 2 H, N and C; its own record has a doubt; its sort is unchecked against measurements", "r²SCAN": 290.56, "HSE06": 290.6, "PBEsol": 290.57}, {"member": "bare monoclinic ZrO₂(-111)", "note": "1s of C in SiH2(NEt2)2, bonded to 2 H, N and C; its sort is unchecked against measurements", "r²SCAN": 290.54, "HSE06": 290.6, "PBEsol": 290.55}], "agreement": {"margin": 0.1, "all methods": {"on_each_member's_sign": {"agree": 3, "disagree": 0}, "on_each_pair's_order": {"agree": 2, "disagree": 0, "too_close_to_tell": 1}}, "HSE06 against r²SCAN": {"on_each_member's_sign": {"agree": 3, "disagree": 0}, "on_each_pair's_order": {"agree": 2, "disagree": 0, "too_close_to_tell": 1}, "mean_difference": 0.0367, "mean_absolute_difference_as_percent_of_the_mean_size": 0.0, "mean_absolute_difference_in_changes_between_members_as_percent_of_their_mean_size": 8.1}, "PBEsol against r²SCAN": {"on_each_member's_sign": {"agree": 3, "disagree": 0}, "on_each_pair's_order": {"agree": 2, "disagree": 0, "too_close_to_tell": 1}, "mean_difference": 0.01, "mean_absolute_difference_as_percent_of_the_mean_size": 0.0, "mean_absolute_difference_in_changes_between_members_as_percent_of_their_mean_size": 0.0}}}, {"quantity": "shift from free SiH2(NEt2)2's C bonded to 2 H, N and C, in eV", "methods_and_checks": ["Plane-wave PAW DFT in VASP 6.6.1, as the difference of total energies with and without a core hole, corrected on a surface for the hole's periodic images. Each functional takes the same structure, which r²SCAN+rVV10 in our DFT code relaxed, mostly from a learned potential's proposal. Each element's binding energies are tied to one measured line, so the functionals' agreement on their size shows little, and it's their changes between members that test them. The runs have a frozen core, and on our test molecules r²SCAN's 2p shifts of Al, Si, P and S were on average 6 to 7% larger than all-electron PySCF's, by up to 0.6 eV, and some metals' were off by as large a share or more. A small shift whose initial- and final-state parts nearly cancel can be off by a larger one. A member with unlike atoms of an element gives the sort that its note names. Unless the quantity names an element, that atom can be of another element from one member to the next, as the one that binds comes first. Outside metals each face has its own zero, its vacuum level, so a change of binding energy between faces includes that of their potentials, and spectra wouldn't show it as it stands. Members can differ in their site and coverage, and their own records have the known errors."], "members": [{"member": "bare MgO(100)", "note": "1s of C in SiH2(NEt2)2, bonded to 2 H, N and C; counted from free SiH2(NEt2)2's C bonded to 2 H, N and C; its sort is unchecked against measurements", "r²SCAN": -1.22, "HSE06": -1.25, "PBEsol": -1.23}, {"member": "bare α-Al₂O₃(0001)", "note": "1s of C in SiH2(NEt2)2, bonded to 2 H, N and C; counted from free SiH2(NEt2)2's C bonded to 2 H, N and C; its own record has a doubt; its sort is unchecked against measurements", "r²SCAN": -0.61, "HSE06": -0.6, "PBEsol": -0.61}, {"member": "bare monoclinic ZrO₂(-111)", "note": "1s of C in SiH2(NEt2)2, bonded to 2 H, N and C; counted from free SiH2(NEt2)2's C bonded to 2 H, N and C; its sort is unchecked against measurements", "r²SCAN": -0.62, "HSE06": -0.6, "PBEsol": -0.63}], "agreement": {"margin": 0.1, "all methods": {"on_each_member's_sign": {"agree": 3, "disagree": 0}, "on_each_pair's_order": {"agree": 2, "disagree": 0, "too_close_to_tell": 1}}, "HSE06 against r²SCAN": {"on_each_member's_sign": {"agree": 3, "disagree": 0}, "on_each_pair's_order": {"agree": 2, "disagree": 0, "too_close_to_tell": 1}, "mean_difference": 0.0, "mean_absolute_difference_as_percent_of_the_mean_size": 2.4, "mean_absolute_difference_in_changes_between_members_as_percent_of_their_mean_size": 8.2}, "PBEsol against r²SCAN": {"on_each_member's_sign": {"agree": 3, "disagree": 0}, "on_each_pair's_order": {"agree": 2, "disagree": 0, "too_close_to_tell": 1}, "mean_difference": -0.00667, "mean_absolute_difference_as_percent_of_the_mean_size": 0.8, "mean_absolute_difference_in_changes_between_members_as_percent_of_their_mean_size": 1.6}}}, {"quantity": "shift from free SiH2(NEt2)2's C bonded to 3 H and C, in eV", "methods_and_checks": ["Plane-wave PAW DFT in VASP 6.6.1, as the difference of total energies with and without a core hole, corrected on a surface for the hole's periodic images. Each functional takes the same structure, which r²SCAN+rVV10 in our DFT code relaxed, mostly from a learned potential's proposal. Each element's binding energies are tied to one measured line, so the functionals' agreement on their size shows little, and it's their changes between members that test them. The runs have a frozen core, and on our test molecules r²SCAN's 2p shifts of Al, Si, P and S were on average 6 to 7% larger than all-electron PySCF's, by up to 0.6 eV, and some metals' were off by as large a share or more. A small shift whose initial- and final-state parts nearly cancel can be off by a larger one. A member with unlike atoms of an element gives the sort that its note names. Unless the quantity names an element, that atom can be of another element from one member to the next, as the one that binds comes first. Outside metals each face has its own zero, its vacuum level, so a change of binding energy between faces includes that of their potentials, and spectra wouldn't show it as it stands. Members can differ in their site and coverage, and their own records have the known errors."], "members": [{"member": "bare MgO(100)", "note": "1s of C in SiH2(NEt2)2, bonded to 3 H and C; counted from free SiH2(NEt2)2's C bonded to 3 H and C; its sort is unchecked against measurements", "r²SCAN": -0.72, "HSE06": -0.73, "PBEsol": -0.73}, {"member": "bare α-Al₂O₃(0001)", "note": "1s of C in SiH2(NEt2)2, bonded to 3 H and C; counted from free SiH2(NEt2)2's C bonded to 3 H and C; its own record has a doubt; its sort is unchecked against measurements", "r²SCAN": -0.5, "HSE06": -0.49, "PBEsol": -0.51}, {"member": "bare monoclinic ZrO₂(-111)", "note": "1s of C in SiH2(NEt2)2, bonded to 3 H and C; counted from free SiH2(NEt2)2's C bonded to 3 H and C; its sort is unchecked against measurements", "r²SCAN": -0.45, "HSE06": -0.43, "PBEsol": -0.48}], "agreement": {"margin": 0.1, "all methods": {"on_each_member's_sign": {"agree": 3, "disagree": 0}, "on_each_pair's_order": {"agree": 2, "disagree": 0, "too_close_to_tell": 1}}, "HSE06 against r²SCAN": {"on_each_member's_sign": {"agree": 3, "disagree": 0}, "on_each_pair's_order": {"agree": 2, "disagree": 0, "too_close_to_tell": 1}, "mean_difference": 0.00667, "mean_absolute_difference_as_percent_of_the_mean_size": 2.4, "mean_absolute_difference_in_changes_between_members_as_percent_of_their_mean_size": 11.1}, "PBEsol against r²SCAN": {"on_each_member's_sign": {"agree": 3, "disagree": 0}, "on_each_pair's_order": {"agree": 2, "disagree": 0, "too_close_to_tell": 1}, "mean_difference": -0.0167, "mean_absolute_difference_as_percent_of_the_mean_size": 3.0, "mean_absolute_difference_in_changes_between_members_as_percent_of_their_mean_size": 7.4}}}, {"quantity": "shift from the substrate's own line, of a surface atom that the species has changed, in eV", "methods_and_checks": ["Plane-wave PAW DFT in VASP 6.6.1, as the difference of total energies with and without a core hole, corrected on a surface for the hole's periodic images. Each functional takes the same structure, which r²SCAN+rVV10 in our DFT code relaxed, mostly from a learned potential's proposal. Each element's binding energies are tied to one measured line, so the functionals' agreement on their size shows little, and it's their changes between members that test them. The runs have a frozen core, and on our test molecules r²SCAN's 2p shifts of Al, Si, P and S were on average 6 to 7% larger than all-electron PySCF's, by up to 0.6 eV, and some metals' were off by as large a share or more. A small shift whose initial- and final-state parts nearly cancel can be off by a larger one. A member with unlike atoms of an element gives the sort that its note names. Unless the quantity names an element, that atom can be of another element from one member to the next, as the one that binds comes first. Outside metals each face has its own zero, its vacuum level, so a change of binding energy between faces includes that of their potentials, and spectra wouldn't show it as it stands. Members can differ in their site and coverage, and their own records have the known errors."], "members": [{"member": "bare MgO(100)", "note": "2p3/2 of surface Mg bonded to 5 O, and to N of the species; its sort is unchecked against measurements", "r²SCAN": 0.58, "HSE06": 0.62, "PBEsol": 0.55}, {"member": "bare α-Al₂O₃(0001)", "note": "1s of surface O bonded to 2 Al, and to Si of the species; its own record has a doubt; its sort is unchecked against measurements", "r²SCAN": 1.4, "HSE06": 1.42, "PBEsol": 1.33}, {"member": "bare monoclinic ZrO₂(-111)", "note": "3d5/2 of surface Zr bonded to 6 O, and to N of the species; its sort is unchecked against measurements", "r²SCAN": 0.15, "HSE06": 0.2, "PBEsol": 0.12}], "agreement": {"margin": 0.1, "all methods": {"on_each_member's_sign": {"agree": 3, "disagree": 0}, "on_each_pair's_order": {"agree": 3, "disagree": 0}}, "HSE06 against r²SCAN": {"on_each_member's_sign": {"agree": 3, "disagree": 0}, "on_each_pair's_order": {"agree": 3, "disagree": 0}, "mean_difference": 0.0367, "mean_absolute_difference_as_percent_of_the_mean_size": 5.2, "mean_absolute_difference_in_changes_between_members_as_percent_of_their_mean_size": 2.4}, "PBEsol against r²SCAN": {"on_each_member's_sign": {"agree": 3, "disagree": 0}, "on_each_pair's_order": {"agree": 3, "disagree": 0}, "mean_difference": -0.0433, "mean_absolute_difference_as_percent_of_the_mean_size": 6.1, "mean_absolute_difference_in_changes_between_members_as_percent_of_their_mean_size": 3.2}}}]}